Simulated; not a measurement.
{"material": "amorphous Si₇₉N₂₁ at 2.633 g/cm³", "family": "covalent amorphous films", "design": {"base": "Si", "second": "N", "second_percent": 21, "third": null, "third_percent": 0, "fourth": null, "fourth_percent": 0, "packing": 105}, "nominal_atomic_percent": {"N": 21.0, "Si": 79.0}, "method": "One cell of this glass, which learned potentials quenched from the melt and DFT then relaxed. One cell's values scatter about the glass's. Springs hindered gas molecules from forming while it was hot, and where there is Si they also hinder any O from bonding to C or H. The density is an input. So fast a quench leaves far more dangling bonds than a real film has, and the composition may really crystallise or unmix. VASP then calculated the cells in r²SCAN+rVV10 at one k-point, without spin. A cell counts as relaxed if no force is over 0.15 eV/Å. A learned potential proposes how the ions follow a strain or a field, and directions in which it slides are pinned. That can leave one cell's modulus a fifth too high. The moduli are Voigt's averages, an upper bound. Neighbours are counted within 0.4 Å of the sum of their covalent radii but not across four-membered rings, and their means are over the atoms other than hydrogen. The mean bond length averages each kind of bond's median, and leaves out bonds to hydrogen. The formation energy is from the elements' crystals and molecules, whose runs had their own cutoff and k-meshes, with no correction. The electrons' responses are plain r²SCAN's. The spectrum is of independent electrons on a finer mesh, with the empty bands raised by HSE06's shift. The index is at 633 nm, from ε∞ in a finite field, with that spectrum's dispersion. A defect's absorption can pull a cell's index below √ε∞.", "check_against_measurements": {"summary": "Against measurements on deposited films, at their measured densities, this method's mean error, and its root-mean-square error in a change, were: Young's modulus 15% high and 31% (9 cases, and 4 with no value); index 31% high and 76% (10 cases, and 7 with no value); dielectric constant κ 4% low and 23% (13 cases, and 1 with no value). Over amorphous materials of all sorts, they were 1% high and 2% for 50 bond lengths, and 1% high and 13% for 53 coordination numbers. The index did no better than predicting no change. No formation energy or thermal conductivity was compared.", "properties": {"Young's modulus": {"bar": "missed, with an error in a change of 31%, against a bar of 22% and 143% for predicting no change", "least_change_taken_as_resolved": "37%"}, "dielectric constant κ": {"bar": "missed, with an error in a change of 23%, against a bar of 15% and 40% for predicting no change", "least_change_taken_as_resolved": "27%"}, "mean bond length": {"bar": "missed, with an error in a change of 2.7% among films, against a bar of 2% and 22% for predicting no change", "least_change_taken_as_resolved": "4%"}, "mean coordination number": {"bar": "missed, with an error in a change of 13% (15% among films), against a bar of 10% and 69% for predicting no change", "least_change_taken_as_resolved": "17%"}}, "failed": {"refractive index": "an error in a change of 76%, against a bar of 3.5% and 18% for predicting no change"}}, "atoms_in_the_cell": {"N": 22, "Si": 81}, "density_g_per_cm3": 2.633, "youngs_modulus_gpa": 142.683, "mean_coordination": 3.786, "mean_bond_length_angstrom": 2.144, "formation_energy_ev_per_atom": -0.119, "pressure_gpa": 2.926, "bulk_modulus_gpa": 106.224, "shear_modulus_gpa": 55.905, "hse06_gap_between_levels_at_gamma_ev": 0.611, "failures": ["It gave no response to a field. Its gap in r²SCAN is under 0.25 eV, which is too narrow for a finite field."], "structure_from_the_learned_potential": {"cubic_cell_side_angstrom": 11.766, "positions_angstrom": {"N": [[7.306, 8.487, 6.724], [3.183, 10.082, 6.644], [4.936, 8.511, 5.36], [11.073, 1.286, 4.21], [3.734, 4.705, 5.123], [1.88, 4.278, 10.313], [0.522, 8.889, 2.442], [1.682, 0.656, 2.723], [6.838, 0.449, 5.444], [5.632, 1.585, 1.474], [3.292, 4.73, 7.915], [0.664, 5.595, 8.113], [4.772, 8.473, 8.2], [5.446, 6.224, 6.785], [8.609, 2.172, 3.216], [1.504, 2.92, 4.542], [1.341, 5.758, 4.433], [2.795, 7.091, 6.512], [2.703, 6.927, 9.746], [2.051, 8.489, 4.614], [5.45, 2.67, 4.155], [11.682, 7.511, 6.264]], "Si": [[2.146, 5.436, 9.018], [11.622, 4.223, 7.287], [7.613, 10.038, 9.758], [4.336, 7.575, 9.647], [9.87, 10.442, 8.863], [10.344, 11.444, 4.057], [1.409, 7.1, 5.47], [2.34, 4.385, 4.137], [6.077, 11.5, 8.411], [9.283, 6.25, 8.305], [3.844, 1.412, 10.742], [8.419, 8.559, 8.057], [11.557, 5.872, 3.614], [1.989, 7.152, 11.376], [4.526, 9.024, 11.625], [0.68, 1.914, 3.373], [5.92, 5.85, 10.042], [2.142, 8.754, 2.941], [1.206, 2.625, 6.25], [9.731, 2.382, 4.572], [8.976, 0.705, 0.178], [10.684, 8.756, 5.49], [5.838, 1.873, 5.681], [10.157, 10.857, 6.439], [11.44, 2.886, 1.54], [6.593, 10.071, 0.141], [3.293, 8.618, 5.783], [10.622, 0.875, 9.987], [5.224, 4.411, 4.212], [9.389, 7.758, 11.717], [4.615, 2.777, 0.683], [8.705, 5.943, 5.919], [0.096, 9.104, 9.132], [0.465, 1.67, 11.508], [11.658, 8.35, 11.255], [5.504, 9.201, 3.879], [7.84, 7.3, 10.014], [1.704, 4.962, 0.144], [9.429, 5.992, 1.375], [4.199, 1.194, 7.134], [8.982, 2.064, 6.83], [0.955, 0.568, 8.828], [7.372, 7.967, 3.233], [2.012, 2.556, 9.884], [3.522, 7.525, 1.424], [3.202, 11.016, 11.526], [6.434, 11.377, 3.987], [3.14, 0.19, 3.574], [11.503, 7.061, 7.946], [0.088, 9.945, 1.139], [10.281, 2.811, 8.646], [2.685, 11.605, 5.946], [11.56, 5.142, 1.439], [7.943, 5.677, 3.166], [10.883, 8.13, 3.202], [9.791, 10.868, 1.658], [5.129, 1.33, 3.097], [2.096, 10.45, 9.521], [8.83, 4.278, 9.738], [5.692, 7.934, 6.811], [3.93, 10.11, 2.374], [4.057, 10.098, 8.163], [6.57, 5.237, 5.881], [7.873, 0.003, 6.777], [1.449, 0.036, 1.087], [8.394, 8.157, 5.332], [8.288, 4.316, 0.296], [10.369, 4.578, 5.169], [6.616, 0.649, 0.339], [8.289, 9.139, 1.461], [0.477, 0.444, 6.575], [4.89, 5.664, 2.17], [3.797, 5.687, 6.568], [7.032, 3.293, 6.981], [5.975, 4.719, 0.332], [8.375, 0.436, 3.074], [6.633, 3.689, 9.19], [3.086, 4.143, 1.876], [9.157, 2.561, 1.571], [2.948, 3.01, 7.764], [6.011, 1.502, 9.969]]}}, "structure_relaxed_by_dft": {"cubic_cell_side_angstrom": 11.766, "positions_angstrom": {"N": [[7.255, 8.495, 6.508], [3.273, 10.082, 6.529], [4.921, 8.401, 5.238], [11.186, 1.235, 4.352], [3.817, 4.675, 5.11], [1.848, 4.361, 10.306], [0.485, 8.921, 2.409], [1.773, 0.67, 2.681], [6.717, 0.436, 5.461], [5.707, 1.61, 1.369], [3.249, 4.766, 7.902], [0.616, 5.661, 8.065], [4.819, 8.481, 8.134], [5.461, 6.188, 6.755], [8.729, 1.732, 3.399], [1.585, 2.868, 4.571], [1.371, 5.667, 4.563], [2.811, 7.103, 6.484], [2.683, 6.989, 9.727], [2.053, 8.445, 4.545], [5.566, 2.682, 4.024], [11.666, 7.642, 6.191]], "Si": [[2.104, 5.498, 8.992], [11.556, 4.227, 7.307], [7.865, 9.608, 9.851], [4.342, 7.594, 9.598], [10.031, 10.55, 9.216], [10.833, 11.339, 4.972], [1.399, 7.102, 5.469], [2.395, 4.339, 4.18], [5.55, 0.12, 8.306], [9.26, 6.201, 8.35], [3.697, 1.494, 10.767], [7.866, 9.64, 7.602], [11.637, 5.696, 3.676], [1.964, 7.222, 11.358], [4.483, 9.089, 11.554], [0.728, 1.869, 3.416], [5.939, 5.897, 10.007], [2.107, 8.779, 2.898], [1.152, 2.661, 6.278], [9.789, 2.264, 4.694], [8.936, 0.799, 0.137], [10.627, 8.819, 5.266], [5.857, 1.967, 5.605], [9.724, 10.724, 6.94], [11.343, 2.792, 1.644], [6.53, 10.142, 11.745], [3.308, 8.594, 5.689], [10.561, 0.943, 10.103], [5.296, 4.426, 4.153], [9.406, 7.645, 11.607], [4.561, 2.787, 0.692], [8.734, 5.962, 6.037], [0.144, 9.088, 9.107], [0.417, 1.712, 11.559], [11.643, 8.4, 11.242], [5.599, 9.143, 3.826], [7.922, 7.264, 9.877], [1.737, 5.01, 0.162], [9.796, 6.378, 1.656], [4.147, 1.383, 6.946], [8.981, 1.998, 6.918], [0.941, 0.503, 8.844], [7.385, 7.835, 3.07], [1.873, 2.614, 9.903], [3.499, 7.552, 1.418], [3.126, 11.041, 11.462], [6.649, 11.305, 3.968], [3.257, 0.165, 3.447], [11.423, 7.119, 7.861], [11.738, 10.007, 1.146], [10.237, 2.821, 8.722], [2.814, 11.61, 5.83], [11.62, 5.011, 1.477], [7.984, 5.506, 2.835], [10.985, 7.898, 3.111], [9.616, 10.818, 1.499], [5.353, 1.264, 3.004], [2.1, 10.386, 9.46], [8.873, 4.299, 9.932], [5.676, 7.881, 6.711], [4.046, 9.982, 2.3], [4.023, 10.056, 8.099], [6.621, 5.241, 5.842], [7.482, 0.171, 6.987], [1.418, 0.031, 1.066], [8.423, 8.074, 5.196], [8.147, 4.346, 0.696], [10.3, 4.532, 5.206], [6.608, 0.704, 0.136], [8.168, 9.069, 1.238], [0.684, 0.417, 6.561], [4.855, 5.683, 2.128], [3.809, 5.678, 6.547], [7.094, 3.323, 6.968], [5.874, 4.745, 0.278], [8.878, 11.683, 3.486], [6.683, 3.77, 9.184], [3.073, 4.147, 1.912], [9.07, 2.42, 1.795], [2.851, 3.057, 7.766], [5.833, 1.677, 9.954]]}}, "run_times": ["melt and quenches on learned NEPs in LAMMPS, and an anneal on PET-MAD-S 1.6, 6 runs (97 to 104 atoms): 4,584 to 5,149 s each on 4 vCPUs (AMD EPYC).", "r²SCAN+rVV10 relaxation in VASP, 6 runs (97 to 104 atoms): 535 to 2,366 s each on 16 vCPUs (AMD EPYC).", "r²SCAN response to a field in VASP, 2 runs (97 to 104 atoms): 2,293 to 4,468 s each on 16 vCPUs (AMD EPYC).", "r²SCAN+rVV10 force constants in VASP, 2 runs (97 to 104 atoms): 824 to 880 s each on 16 vCPUs (AMD EPYC).", "r²SCAN+rVV10 elastic constants in VASP, 6 runs (97 to 104 atoms): 823 to 1,789 s each on 16 vCPUs (AMD EPYC).", "HSE06 levels in VASP, 4 runs (97 to 104 atoms): 124 to 643 s each on 16 vCPUs (AMD EPYC).", "r²SCAN optical spectrum in VASP, 4 runs (97 to 104 atoms): 530 to 964 s each on 16 vCPUs (AMD EPYC).", "r²SCAN response to a field in VASP, with no result, 2 runs: 94 to 98 s each on 16 vCPUs (AMD EPYC)."]}